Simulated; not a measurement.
{"formula": "Pt2In3", "space_group": "P-3m1", "property": "core-level binding energy in X-ray photoemission", "of": {"line": "Pt 4f7/2"}, "method": {"name": "HSE06 without the valence electrons' spin–orbit coupling, with a core electron lifted to the Fermi level on one atom in a supercell of 40 atoms, and the valence electrons relaxed (ΔSCF)", "program": "dft", "known_error": "In our tests without moments, this calculation in HSE06 put 15 measured lines of elements past Ti too low by 0.4 to 2.8 eV, so only differences between one element's crystals should be set against measurements."}, "notes": ["The energies are the calculation's own, with no measured line to set their scale. In the supercell, the DFT code's search for a lower state of the electrons was off. Satellites, vibrations and surfaces are left out."], "values": {"binding_energy_from_the_fermi_level_eV": 70.7, "counted_from": "the Fermi level"}, "structure": {"cell": {"a": 4.567, "c": 5.568}, "sites": [["Pt", "2d", "1/3", "2/3", 0.1622], ["In", "1a", 0, 0, 0], ["In", "2d", "1/3", "2/3", 0.6504]], "relaxed_in": "r²SCAN", "starting_structure": "a calculated one from the Materials Project"}, "ground_state": {"method": "r²SCAN", "program": "dft", "energy_above_hull_meV_per_atom": 14, "magnetic_order": "none"}, "notes_on_the_results": {"notes": ["The same calculation in plain r²SCAN gives 71.83 eV. Part of that difference is the core's own, and alike in all of the element's crystals."]}, "run_times": {"this_property": ["HSE06 single point (5 atoms, 288 k-points): 45 s on 16 vCPUs (AMD EPYC).", "HSE06 ΔSCF core-level binding energy from a ground state and a spin-polarised core-hole run (40 atoms, 36 k-points): 23 min on 32 vCPUs (AMD EPYC).", "r²SCAN single point (5 atoms, 288 k-points): 5 s on 4 vCPUs (AMD EPYC).", "r²SCAN ΔSCF core-level binding energy from a ground state and a spin-polarised core-hole run (40 atoms, 36 k-points): 92 s on 16 vCPUs (AMD EPYC).", "Together these used 13 vCPU-hours."]}}